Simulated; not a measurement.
{"formula": "Ba3Ti2NbO9", "space_group": "P-3m1", "property": "Bader charges", "method": {"name": "r²SCAN+U (U = 1.4 eV on Ti), with Bader's analysis of the density", "program": "our DFT code", "known_error": "In our tests on over 100 crystals, our DFT code's and VASP's mean charges of an element differed by 0.01 e in the median, and by about 0.3 e at most, in perchlorates, where our DFT code's match a calculation with all the electrons."}, "notes": ["A Bader charge is not an oxidation state: in a salt it's usually smaller, and in an alloy it also counts how the atoms share the space.", "Our own script averages the atoms' charges, and gives any maximum of the density on a bond between two like atoms of a non-metal or metalloid to those atoms.", "Electrons between the atoms, as in an electride, count as an atom's unless the density has a maximum there.", "The remaining notes are on the crystal's structure and ground state.", "r²SCAN+U can choose the wrong magnetic order, or give one to a crystal that really has none."], "caution": "The crystal's structure or ground state is in some doubt; see the notes after the results.", "values": {"mean_charges_e": {"Ba": 1.57, "Ti": 2.26, "Nb": 2.71, "O": -1.33}, "mean_basin_volumes_Å3": {"Ba": 20.6, "Ti": 7.3, "Nb": 9.1, "O": 12.4}}, "structure": {"cell": {"a": 5.707, "c": 6.994}, "sites": [["Ba", "1a", 0, 0, 0], ["Ba", "2d", "1/3", "2/3", 0.3311], ["Ti", "2d", "1/3", "2/3", 0.8412], ["Nb", "1b", 0, 0, 0.5], ["O", "3e", 0.5, 0, 0], ["O", "6i", 0.1666, 0.8334, 0.6668]], "relaxed_in": "r²SCAN+U (U = 1.4 eV on Ti)", "starting_structure": "a calculated one from the Alexandria database"}, "ground_state": {"method": "r²SCAN+U", "program": "our DFT code", "energy_above_hull_meV_per_atom": 0, "magnetic_order": "antiferromagnetic", "kind_of_order_is_decided_in_this_method": false}, "notes_on_the_results": {"notes": ["The remaining notes are on the crystal's structure and ground state.", "The magnetic order is undecided, since the lowest states are too close to rank with confidence.", "The Ti ions lie on a symmetry axis and, by a rough count from the net moment, may have their d level partly filled, and no run started from a Jahn–Teller distortion that alternates from ion to ion. So r²SCAN+U could have missed a gap that needs such a distortion, or an order of the orbitals or charges.", "The ground state's Fermi level lies about 0.4 eV above a gap of about 2.6 eV, with 2 electrons between them for every 30 atoms.", "The crystal comes out as a metal with its U, which suits insulators: a U favours moments, and an order of charges or orbitals that would open a gap can be missed."]}, "run_times": {"this_property": ["Our DFT code, r²SCAN+U single point with Bader charges (30 atoms, 243 k-points, spin-polarised): 41 s on 16 vCPUs (AMD EPYC)."]}}